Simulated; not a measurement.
{"defect": "a vacancy of O", "place": "3.6 Å into the amorphous Hf₀.₅Zr₀.₅O₂ from interface 2, the first interface of SiO₂ with Hf₀.₅Zr₀.₅O₂", "stack": "Hf₀.₅Zr₀.₅O₂/SiO₂ on Si(001)", "series": ["the O vacancy in a stack of Hf₀.₅Zr₀.₅O₂/SiO₂ on Si(001), by its depth at interface 2, the first interface of SiO₂ with Hf₀.₅Zr₀.₅O₂"], "model": "The clean cell has 289 atoms and is 10.9 × 10.9 Å in the plane. It repeats 16 Å of Si, 6 Å of amorphous SiO₂, 10 Å of amorphous Hf₀.₅Zr₀.₅O₂ and 6 Å of amorphous SiO₂, with no vacuum. The cell is a periodic stack of 16 Å of Si(001), at its own r²SCAN lattice in the plane, and 10 Å of amorphous Hf₀.₅Zr₀.₅O₂, of about 7.5 g/cm³, with 6 Å of amorphous SiO₂ between them on each side. The channel's two faces have 24 Si–O and 4 Si–H bonds, and 2 Si–Si between their own atoms. The film has just enough oxygen to close every shell. The learned potentials NEP89 and PET-MAD melted the film and cooled it over about 160 ps, with restraints that kept the faces' chosen bonds, the layers and a small dipole, and kept it from crystallising. It was chosen from several such quenches for a clean gap and a weak field in the channel, in r²SCAN, as HfO₂/SiO₂ on Si(001), whose elements were then changed. r²SCAN made and undid 12 defects in it, to let it settle, and relaxed its atoms and its period. A real interface has many local structures, and this is only one model.", "method": "Plane-wave PAW DFT in our DFT code, with waves that fade out about a cutoff of 510 eV and end at 561, the one k-point (¼, ¼, ¼) and 0.01 eV of Gaussian smearing. The meta-GGA r²SCAN and the screened hybrid HSE06 each relaxed all the atoms, at a fixed lattice. The learned potential PET-MAD, which knows no charge, relaxed 40 starts near this site and proposed 8 forms. Rough neutral single points, and then the relaxed states' orbitals, suggested which charges could be stable with the Fermi level between about -1.6 and 2.2 eV on HSE06's scale below. No charge past ±4 was tried, nor past ±2 in a cell that differs from the clean one only by an O atom or an added H. r²SCAN relaxed the likeliest forms, and some that were built by rule, with the charge +2, +1, 0 or −1. In each charge that it held, it also relaxed any new form among the lowest two that another learned potential found from those forms and 32 or more distortions. That search had two rounds, whose starts and forms are counted together, repeats included. The second had more and other distortions, and handed up to twice as many forms to r²SCAN. HSE06 relaxed the lowest of them and further starts, with the charge +2, +1, 0 or −1. Each charge's lowest state was then solved again, in every functional, with a free spin and a search for lower electronic states. A charge counts only if it stays at the defect. Its periodic images are removed by this study's own solution of Komsa and Pasquarello's model, with a Gaussian charge and a fitted dipole between layers of calculated permittivity, lined up at the far atoms. As a check, HSE06 relaxed each state again in a cell of twice the area, without that search. A layer's band edges are calculated apart, in the same functional on a k-mesh, and lined up by the potential at its inner atoms. They are the bulk material's, and lack a thin layer's confinement, though a monolayer's are those of the lone sheet. A crystal's have r²SCAN's shift from spin–orbit coupling, which nothing else has, and a glass's lie in the tails of its bands. No energy has vibrations or temperature.", "known_errors": "Against 10 measured levels of dangling bonds at Si and SiC under SiO₂, HSE06 was 0.58 eV off on average (28% of the gap). That failed our check, as it did no better between like cases than predicting no change. On Si its +1/0 levels were on average 0.31 eV too low (28%), and its 0/−1 levels 0.13 eV too high (12%). On SiC those of a C adatom over a second-layer C, which may not be the measured centre, were 2.01 eV too high (62%). Against 46 measured levels of main-group defects in bulk crystals, placed in the middle of such stacks' channels, HSE06 gave a value for 43, and was 0.13 eV off on average (7% of the gap). That missed our marks, but beat predicting no change between like cases. Against 24 measured levels of transition metals placed likewise, HSE06 was 0.18 eV off on average (13% of the gap). That passed our check. Against 9 measured levels in insulators, which are less surely assigned, HSE06 gave a value for 7, and was 0.54 eV off on average (8% of the insulator's calculated gap), mostly too low. That missed our marks, but beat predicting no change between like cases. Against 36 measured valence offsets at insulators, HSE06 was 0.73 eV off on average (36% of their size), mostly too low. That missed our marks, but beat predicting no change between like cases. HSE06's isotropic hyperfine couplings were a median of 22% from 9 measured ones. That missed our marks, but beat predicting no change between like cases. This stack's HSE06 barrier for holes from Si into amorphous SiO₂, as a mean over its interfaces, is 0.60 eV (13%) under the median of 4 laboratories' measurements. This stack's HSE06 barrier for electrons from the valence edge of Si into amorphous SiO₂, as a mean over its interfaces, is 0.63 eV (15%) under the median of 2 laboratories' measurements. A 4×4 k-mesh moved r²SCAN's formation energies of seven defects by up to 0.03 eV (about 1%) in a stack on Si that is 12 Å wide, and a Si vacancy's by 0.18 eV (about 5%) in one of 11 Å. The search for forms had one round unless the method says two, and it can miss a lower one, above all in a glass. After one round, a harder search put some charge over 0.1 eV lower in r²SCAN in 18 of 70 random defects, by 0.55 eV on average (19% of those formation energies) and up to 1.3. After two, a third round did so in 8 of 50 others, by 0.47 eV on average (23% of those formation energies) and up to 1.0. A state with fewer than two unpaired electrons had our DFT code's light search for lower electronic states, and its standard one lowered none of 180 such states. In 139 defects, VASP's r²SCAN levels on the same structures differed by 0.02 eV on average (0.8% of the first layer's HSE06 gap).", "notes": ["In HSE06's charge +2 every held start rebonded, so that the defect left the site at which it was made, or spread into the glass. A level to a charge that stayed includes that rearrangement, which needn't be undone when the carrier returns.", "In r²SCAN charge +1 lies 0.27 eV lower, by its relaxation alone, once the defect has moved to a site nearby, which isn't counted here.", "In charge +1 the atoms ended in different forms in HSE06 and r²SCAN, so part of their difference is one of structure.", "In a cell of twice the area, charge +2 relaxed to other bonds, which is part of its change there.", "No vacancy was annealed. An ionic glass can close up around an ionised one, so charge +2 may reach lower forms, which would raise its levels. In two bulk cells of amorphous IGZO, anneals gained 0.5 to 0.9 eV, though much of that may have been the glass's own ageing.", "The defect may have further levels in its own layer's wider gap, since a charge whose orbital lies in the bands of Si can't be kept on it here.", "A level within about 1 eV of an edge of amorphous Hf₀.₅Zr₀.₅O₂ may be that of a carrier which the glass traps by itself, beside the defect.", "At a level outside the gap of Si, one of the two charges would in time give its carrier to those bands. It stays at the defect here, since this thin cell's gap is wider or its own atoms hold it.", "In the cell of twice the area, the stack rearranged far from the defect in charge +1 and 0, so that gives no check."], "conventions": "Edges, levels and orbitals count from each functional's own valence edge of Si, where that layer comes nearest to the defect. A formation energy has the Fermi level there, and exchanges atoms with O₂ molecules. Atoms keep their numbers in the clean stack. The near atoms' places count from the defect's centre, with z across the layers. Each is at its periodic image nearest that, so a bond may cross the cell's edge. An IAO charge is an atom's charge in our DFT code's intrinsic atomic orbitals. A distortion includes any shift of whole layers against each other, which so small a cell can exaggerate.", "the_site_in_the_clean_stack_in_HSE06": {"atoms": [{"atom": "O263", "bonds_angstrom": ["Zr 2.107", "Hf 2.164", "Zr 2.202", "Zr 2.327"], "bond_angles_degrees": [97.3, 99.9, 100.7, 102.9, 104.9, 143.7], "iao_charge": -0.81}], "distances_between_its_neighbours_angstrom": [3.28, 3.29, 3.37, 3.44, 3.52, 4.3]}, "band_edges_eV": {"HSE06": {"Si": {"valence": 0.0, "conduction": 1.13}, "amorphous SiO₂": {"valence": -3.47, "conduction": 4.0}, "amorphous Hf₀.₅Zr₀.₅O₂": {"valence": -3.16, "conduction": 2.15}}, "HISS": {"Si": {"valence": 0.0, "conduction": 1.41}, "amorphous SiO₂": {"valence": -3.99, "conduction": 4.55}, "amorphous Hf₀.₅Zr₀.₅O₂": {"valence": -3.58, "conduction": 2.53}}, "TASK": {"Si": {"valence": 0.0, "conduction": 1.0}, "amorphous SiO₂": {"valence": -3.22, "conduction": 5.27}, "amorphous Hf₀.₅Zr₀.₅O₂": {"valence": -2.9, "conduction": 2.1}}, "r²SCAN": {"Si": {"valence": 0.0, "conduction": 0.76}, "amorphous SiO₂": {"valence": -2.88, "conduction": 3.48}, "amorphous Hf₀.₅Zr₀.₅O₂": {"valence": -2.68, "conduction": 1.54}}, "G₀W₀ from HSE06, in the bulk crystal, on HSE06's scale, with no like correction to the defect's levels": {"known_error": "G₀W₀'s edges aren't shown to be better than the hybrids'. It has no vertex terms or vibrations, its gap of Si is 1.41 eV, or 26% over the 1.12 measured at room temperature, and a start from r²SCAN made seven crystals' gaps 6 to 15% narrower.", "Si": {"valence": -0.55, "conduction": 0.86}}}, "lowest held charges as the Fermi level rises through the gap of Si": {"HSE06": ["+2"], "HISS": ["+2", "0"], "TASK": ["+2", "0"], "r²SCAN": ["+2"]}, "charge_transition_levels": [{"charges": "+2/+1", "eV": {"HSE06": 1.6, "HISS": 1.81, "TASK": 1.12, "r²SCAN": 1.25}, "against Si": {"over the conduction edge": ["HSE06", "HISS", "TASK", "r²SCAN"]}, "in_HSE06": {"both_charges_can_be_the_lowest": false, "note": "The two charges differ in their bonds, so the distortion and any relaxation energy include that rebonding, which may have a barrier.", "from the edges of Si, eV": {"over_valence": 1.6, "under_conduction": -0.48}, "from the edges of amorphous SiO₂, eV": {"over_valence": 5.08, "under_conduction": 2.4}, "from the edges of amorphous Hf₀.₅Zr₀.₅O₂, eV": {"over_valence": 4.76, "under_conduction": 0.55}}}, {"charges": "+2/0", "eV": {"HSE06": 1.14, "HISS": 1.32, "TASK": 0.78, "r²SCAN": 0.82}, "against Si": {"over the conduction edge": ["HSE06", "r²SCAN"], "in the gap": ["HISS", "TASK"]}, "in_HSE06": {"both_charges_can_be_the_lowest": true, "note": "The two charges differ in their bonds, so the distortion and any relaxation energy include that rebonding, which may have a barrier.", "from the edges of Si, eV": {"over_valence": 1.14, "under_conduction": -0.01}, "from the edges of amorphous SiO₂, eV": {"over_valence": 4.61, "under_conduction": 2.86}, "from the edges of amorphous Hf₀.₅Zr₀.₅O₂, eV": {"over_valence": 4.3, "under_conduction": 1.01}}}, {"charges": "+1/0", "eV": {"HSE06": 0.67, "TASK": 0.44, "r²SCAN": 0.4}, "against Si": {"in the gap": ["HSE06", "HISS", "TASK", "r²SCAN"]}, "in_HSE06": {"both_charges_can_be_the_lowest": false, "note": "The two charges differ in their bonds, so the distortion and any relaxation energy include that rebonding, which may have a barrier.", "from the edges of Si, eV": {"over_valence": 0.67, "under_conduction": 0.45}, "from the edges of amorphous SiO₂, eV": {"over_valence": 4.15, "under_conduction": 3.32}, "from the edges of amorphous Hf₀.₅Zr₀.₅O₂, eV": {"over_valence": 3.83, "under_conduction": 1.48}, "at the fixed atoms of charge +1": {"vertical_level_eV": 1.52}}}], "charge_states": [{"charge": "+2", "formation_energy_eV": {"HSE06": 2.81, "HISS": 2.81, "r²SCAN": 3.72}, "in_HSE06": {"net_spin_moment_mu_B": 0, "atoms": [{"atom": "Zr274", "bonds_angstrom": {"O151": 1.969, "O273": 1.977, "O279": 2.024, "O196": 2.031, "O215": 2.194, "O125": 2.752}, "iao_charge": 1.56, "iao_charge_in_the_clean_stack": 1.59}, {"atom": "Hf182", "bonds_angstrom": {"O164": 1.952, "O215": 2.065, "O286": 2.086, "O195": 2.164, "O196": 2.172, "O125": 2.21}, "iao_charge": 1.61, "iao_charge_in_the_clean_stack": 1.55}, {"atom": "Zr144", "bonds_angstrom": {"O229": 1.996, "O196": 2.014, "O158": 2.059, "O130": 2.111, "O195": 2.148, "O142": 2.445}, "iao_charge": 1.63, "iao_charge_in_the_clean_stack": 1.62}, {"atom": "Zr174", "bonds_angstrom": {"O125": 1.985, "O172": 2.015, "O193": 2.04, "O270": 2.084, "O137": 2.4, "O279": 2.491}, "iao_charge": 1.64, "iao_charge_in_the_clean_stack": 1.64}, {"atom": "O137", "bonds_angstrom": {"Hf204": 2.077, "Hf126": 2.274, "Zr174": 2.4, "Zr283": 2.477}, "bond_angles_degrees": [89.5, 92.5, 96.0, 97.7, 123.7, 161.9], "iao_charge": -0.85, "iao_charge_in_the_clean_stack": -0.81}, {"atom": "Zr148", "bonds_angstrom": {"O165": 1.982, "O188": 2.031, "O172": 2.092, "O279": 2.165, "O159": 2.196, "O146": 2.221}, "iao_charge": 1.61, "iao_charge_in_the_clean_stack": 1.63}, {"atom": "Zr168", "bonds_angstrom": {"O247": 2.0, "O142": 2.024, "O165": 2.077, "O288": 2.114, "O146": 2.135, "O229": 2.137}, "iao_charge": 1.58, "iao_charge_in_the_clean_stack": 1.61}, {"atom": "O196", "bonds_angstrom": {"Zr144": 2.014, "Zr274": 2.031, "Hf182": 2.172}, "bond_angles_degrees": [97.4, 105.8, 154.6], "iao_charge": -0.76, "iao_charge_in_the_clean_stack": -0.8}], "distances_across_the_defect_angstrom": {"Zr274–Hf182": 3.16, "Hf182–Zr144": 3.34, "Zr274–Zr174": 3.74, "Zr274–Zr144": 3.95, "Hf182–Zr174": 3.99, "Zr144–Zr174": 4.95}, "new_bonds_angstrom": {"O121–Hf239": 2.39, "O125–Zr274": 2.75, "O137–Zr174": 2.4, "O137–Zr283": 2.48, "O142–Zr144": 2.44, "Hf182–O196": 2.17}, "broken_bonds_angstrom": {"O137–Zr148": 3.0, "Zr168–O196": 3.96, "O196–Hf255": 3.58, "Hf239–O273": 3.21}, "largest_move_of_a_host_atom_angstrom": {"within 5 Å": 1.72, "beyond": 0.43}, "localised_orbitals": [{"eV": 1.83, "spin": "both", "filling": 0.0, "share_on_the_near_atoms": 0.53, "largest_shares": {"Zr174": 0.25, "Zr283": 0.13, "Zr148": 0.06, "O128": 0.04}}, {"eV": 2.21, "spin": "both", "filling": 0.0, "share_on_the_near_atoms": 0.42, "largest_shares": {"Zr144": 0.22, "Zr230": 0.09, "Hf126": 0.04, "O196": 0.04}}], "included_correction_for_periodic_images_eV": -0.64, "near_atoms_angstrom": {"O196": [-0.58, 1.04, -0.62], "O125": [-0.47, -1.79, -0.28], "Hf182": [-0.05, -0.51, -2.04], "O195": [1.78, 0.38, -1.32], "Zr274": [-2.31, 0.22, 0.04], "Zr144": [1.06, 2.21, -0.46], "O229": [1.18, 1.83, 1.49], "O279": [-1.81, -0.61, 1.82], "Zr174": [0.09, -2.19, 1.58], "O172": [0.65, -0.68, 2.79], "O215": [-2.1, -0.26, -2.09], "O273": [-3.1, -1.58, -0.15], "O286": [-0.67, -2.4, -2.68], "O270": [2.02, -2.87, 1.16], "Zr148": [-0.98, 0.37, 3.56], "O244": [3.39, -0.28, 1.56], "O165": [-1.63, 2.04, 2.7], "Hf122": [2.29, 0.71, 2.91], "O130": [-0.13, 3.51, -1.64], "O164": [0.35, -0.18, -3.92], "O151": [-3.87, 1.37, 0.42], "Zr168": [0.04, 3.26, 2.6], "O142": [0.13, 4.12, 0.76], "O146": [0.72, 1.75, 3.94], "O158": [2.31, 3.31, -1.67], "Zr283": [-3.42, -2.23, 1.77], "O137": [-1.52, -2.57, 3.32], "O193": [0.05, -4.19, 1.99], "O188": [-2.73, -0.29, 4.35], "O247": [1.51, 4.52, 3.12], "O159": [-0.76, 0.8, 5.7], "O288": [-1.38, 4.57, 3.45], "Hf204": [-0.81, -4.45, 3.87], "Hf126": [-2.91, -2.25, 5.08]}}, "change of HSE06's formation energy in a cell of twice the area, eV": 0.09, "higher_forms_without_the_electronic_search": {"r²SCAN": [{"eV_higher": 0.88, "net_spin_moment_mu_B": 0, "new_bonds_angstrom": {"O121–Hf239": 2.62, "O125–Zr274": 2.73, "O127–Hf182": 2.23, "O130–Hf182": 2.46, "O137–Zr174": 2.38, "O142–Zr144": 2.25, "Zr144–O218": 2.24, "Hf182–O190": 2.43, "Hf182–O196": 2.2}, "broken_bonds_angstrom": {"O125–Hf182": 4.04, "Zr168–O196": 3.64, "O173–Zr208": 3.51, "Hf176–O200": 2.94, "Hf182–O286": 3.89, "O196–Hf255": 3.34, "Hf239–O273": 2.87, "Hf239–O286": 3.34}}]}}, {"charge": "+1", "formation_energy_eV": {"HSE06": 4.42, "HISS": 4.62, "r²SCAN": 4.97}, "in_HSE06": {"net_spin_moment_mu_B": 1, "atoms": [{"atom": "Zr274", "bonds_angstrom": {"O151": 1.988, "O279": 2.078, "O196": 2.083, "O273": 2.158, "O215": 2.18, "O125": 2.469}, "iao_charge": 1.53, "iao_charge_in_the_clean_stack": 1.59}, {"atom": "Hf182", "bonds_angstrom": {"O164": 1.963, "O215": 2.033, "O286": 2.097, "O125": 2.099, "O195": 2.107}, "iao_charge": 1.45, "iao_charge_in_the_clean_stack": 1.55}, {"atom": "Zr144", "bonds_angstrom": {"O229": 2.008, "O158": 2.087, "O130": 2.107, "O195": 2.115, "O196": 2.138, "O142": 2.679}, "iao_charge": 1.42, "iao_charge_in_the_clean_stack": 1.62}, {"atom": "Zr174", "bonds_angstrom": {"O172": 1.966, "O125": 1.981, "O193": 2.049, "O270": 2.066, "O279": 2.418, "O137": 2.523}, "iao_charge": 1.61, "iao_charge_in_the_clean_stack": 1.64}, {"atom": "O125", "bonds_angstrom": {"Zr174": 1.981, "Hf182": 2.099, "Zr274": 2.469}, "bond_angles_degrees": [87.4, 107.2, 164.3], "iao_charge": -0.81, "iao_charge_in_the_clean_stack": -0.79}, {"atom": "Zr208", "bonds_angstrom": {"O286": 2.102, "O128": 2.117, "O256": 2.123, "O273": 2.125, "O277": 2.224, "O200": 2.224, "O173": 2.342}, "iao_charge": 1.62, "iao_charge_in_the_clean_stack": 1.59}, {"atom": "Hf239", "bonds_angstrom": {"O241": 1.942, "O231": 1.964, "O215": 2.058, "O256": 2.11, "O132": 2.154}, "iao_charge": 1.63, "iao_charge_in_the_clean_stack": 1.62}, {"atom": "O273", "bonds_angstrom": {"Zr283": 2.031, "Zr208": 2.125, "Zr274": 2.158}, "bond_angles_degrees": [103.6, 107.7, 138.3], "iao_charge": -0.78, "iao_charge_in_the_clean_stack": -0.83}], "distances_across_the_defect_angstrom": {"Zr274–Hf182": 3.17, "Hf182–Zr144": 3.24, "Zr274–Zr144": 3.48, "Zr274–Zr174": 3.59, "Hf182–Zr174": 4.04, "Zr144–Zr174": 4.76}, "new_bonds_angstrom": {"O125–Zr274": 2.47, "O137–Zr174": 2.52, "O142–Zr144": 2.68}, "broken_bonds_angstrom": {"O125–Zr208": 3.19, "Hf239–O273": 3.0}, "largest_move_of_a_host_atom_angstrom": {"within 5 Å": 1.29, "beyond": 0.23}, "hirshfeld_spins": {"Zr144": 0.35, "Hf182": 0.26, "Zr274": 0.13}, "hyperfine_couplings_MHz": [{"atom": "Zr144", "isotope": "Zr-91", "isotropic": -92.0, "principal_values": [-115.0, -87.8, -73.2]}, {"atom": "Hf182", "isotope": "Hf-177", "isotropic": 88.7, "principal_values": [76.1, 82.3, 107.8]}, {"atom": "O215", "isotope": "O-17", "isotropic": -18.8, "principal_values": [-29.3, -13.7, -13.4]}, {"atom": "O196", "isotope": "O-17", "isotropic": -5.4, "principal_values": [-16.0, -0.9, 0.8]}], "localised_orbitals": [{"eV": -0.48, "spin": "up", "filling": 1.0, "share_on_the_near_atoms": 0.88, "largest_shares": {"Zr144": 0.29, "Hf182": 0.2, "Zr274": 0.09, "O215": 0.08}}, {"eV": 1.45, "spin": "down", "filling": 0.0, "share_on_the_near_atoms": 0.8, "largest_shares": {"Zr144": 0.21, "Zr274": 0.17, "Hf182": 0.16, "O215": 0.06}}, {"eV": 1.73, "spin": "up", "filling": 0.0, "share_on_the_near_atoms": 0.45, "largest_shares": {"Zr174": 0.16, "Zr208": 0.15, "Zr283": 0.13, "Zr274": 0.06}}, {"eV": 1.77, "spin": "down", "filling": 0.0, "share_on_the_near_atoms": 0.47, "largest_shares": {"Zr174": 0.17, "Zr208": 0.15, "Zr283": 0.11, "Zr274": 0.04}}], "included_correction_for_periodic_images_eV": -0.15, "near_atoms_angstrom": {"O125": [-0.18, -1.22, -0.15], "Zr274": [-2.02, 0.41, 0.12], "Hf182": [0.01, -0.53, -2.13], "O195": [1.76, 0.39, -1.41], "Zr144": [0.93, 2.13, -0.54], "O196": [-1.0, 2.21, 0.37], "Zr174": [0.15, -2.03, 1.62], "O279": [-1.84, -0.67, 1.88], "O229": [1.34, 1.89, 1.41], "O215": [-1.92, 0.1, -2.04], "O172": [0.74, -0.58, 2.8], "O273": [-2.82, -1.55, -0.28], "O286": [-0.82, -2.41, -2.59], "O270": [1.99, -2.83, 1.15], "O244": [3.39, -0.24, 1.58], "Zr148": [-0.95, 0.32, 3.68], "Hf122": [2.35, 0.81, 2.92], "O130": [-0.16, 3.45, -1.77], "O151": [-3.81, 1.25, 0.32], "O164": [0.31, -0.26, -4.05], "Zr208": [-2.28, -3.3, -1.37], "O158": [2.25, 3.31, -1.64], "Zr283": [-3.55, -2.15, 1.52], "O142": [0.23, 4.4, 0.71], "O193": [-0.03, -4.04, 1.99], "O137": [-1.16, -2.36, 3.76], "Hf239": [-3.66, -0.5, -2.97], "O128": [-2.85, -3.86, 0.59], "O277": [-0.69, -4.85, -1.33], "O256": [-4.01, -2.46, -2.27], "O132": [-3.8, 1.6, -3.43], "O231": [-5.06, 0.25, -1.82], "O173": [-2.44, -4.16, -3.54], "O241": [-3.73, -1.04, -4.83], "O200": [-3.25, -5.3, -1.47]}}}, {"charge": "0", "formation_energy_eV": {"HSE06": 5.09, "HISS": 5.46, "r²SCAN": 5.37}, "in_HSE06": {"net_spin_moment_mu_B": 0, "atoms": [{"atom": "Zr274", "bonds_angstrom": {"O151": 2.033, "O279": 2.087, "O196": 2.134, "O215": 2.164, "O273": 2.164}, "iao_charge": 1.41, "iao_charge_in_the_clean_stack": 1.59}, {"atom": "Hf182", "bonds_angstrom": {"O164": 1.981, "O215": 2.077, "O195": 2.089, "O286": 2.136, "O125": 2.157}, "iao_charge": 1.33, "iao_charge_in_the_clean_stack": 1.55}, {"atom": "Zr144", "bonds_angstrom": {"O229": 2.016, "O130": 2.11, "O196": 2.139, "O195": 2.16, "O158": 2.166, "O142": 2.782}, "iao_charge": 1.31, "iao_charge_in_the_clean_stack": 1.62}, {"atom": "Zr174", "bonds_angstrom": {"O125": 1.996, "O172": 2.002, "O193": 2.013, "O270": 2.077, "O279": 2.376, "O137": 2.468}, "iao_charge": 1.61, "iao_charge_in_the_clean_stack": 1.64}, {"atom": "Hf239", "bonds_angstrom": {"O241": 1.956, "O231": 1.979, "O215": 2.019, "O256": 2.094, "O132": 2.178, "O121": 2.608}, "iao_charge": 1.61, "iao_charge_in_the_clean_stack": 1.62}, {"atom": "O273", "bonds_angstrom": {"Zr283": 1.972, "Zr208": 2.151, "Zr274": 2.164}, "bond_angles_degrees": [107.8, 108.2, 126.5], "iao_charge": -0.75, "iao_charge_in_the_clean_stack": -0.83}], "distances_across_the_defect_angstrom": {"Zr274–Hf182": 3.11, "Hf182–Zr144": 3.16, "Zr274–Zr144": 3.33, "Zr274–Zr174": 3.72, "Hf182–Zr174": 3.93, "Zr144–Zr174": 4.74}, "new_bonds_angstrom": {"O121–Hf239": 2.61, "O137–Zr174": 2.47}, "broken_bonds_angstrom": {"Hf239–O273": 3.03}, "largest_move_of_a_host_atom_angstrom": {"within 5 Å": 0.63, "beyond": 0.26}, "localised_orbitals": [{"eV": -0.03, "spin": "both", "filling": 1.0, "share_on_the_near_atoms": 0.89, "largest_shares": {"Zr144": 0.27, "Hf182": 0.21, "Zr274": 0.18, "O215": 0.06}}, {"eV": 2.02, "spin": "both", "filling": 0.0, "share_on_the_near_atoms": 0.55, "largest_shares": {"Zr174": 0.22, "Zr283": 0.1, "Zr274": 0.07, "Zr148": 0.06}}], "included_correction_for_periodic_images_eV": 0.0, "near_atoms_angstrom": {"O125": [-0.38, -1.86, -0.33], "Zr274": [-2.05, 0.48, 0.03], "Hf182": [0.0, -0.61, -2.04], "O195": [1.76, 0.28, -1.34], "Zr144": [0.83, 2.06, -0.55], "O279": [-1.7, -0.59, 1.78], "O196": [-1.05, 2.32, 0.45], "Zr174": [0.11, -2.11, 1.59], "O229": [1.3, 1.87, 1.4], "O215": [-2.0, -0.07, -2.06], "O172": [0.75, -0.63, 2.77], "O273": [-2.96, -1.46, -0.2], "O270": [2.01, -2.83, 1.13], "O244": [3.39, -0.23, 1.52], "Zr148": [-0.94, 0.33, 3.61], "O286": [-0.88, -2.42, -2.74], "Hf122": [2.32, 0.78, 2.87], "O130": [-0.18, 3.46, -1.76], "O164": [0.36, -0.25, -3.96], "Zr208": [-2.14, -3.14, -1.27], "O151": [-3.86, 1.35, 0.34], "O158": [2.24, 3.27, -1.66], "Zr283": [-3.53, -2.1, 1.58], "O142": [0.22, 4.45, 0.72], "O137": [-1.27, -2.42, 3.61], "O193": [0.03, -4.07, 2.03], "Hf239": [-3.73, -0.54, -2.99], "O256": [-3.93, -2.49, -2.25], "O132": [-3.81, 1.59, -3.41], "O231": [-5.06, 0.27, -1.76], "O121": [4.67, -1.3, -3.22], "O241": [-3.72, -1.03, -4.88]}}, "higher_forms_without_the_electronic_search": {"r²SCAN": [{"eV_higher": 0.98, "net_spin_moment_mu_B": 0, "new_bonds_angstrom": {"O121–Hf239": 2.49, "O137–Zr174": 2.46, "O137–Zr283": 2.61, "Zr144–O215": 2.05}, "broken_bonds_angstrom": {"O137–Zr148": 2.9, "O173–Zr208": 2.92, "O215–Hf239": 3.87, "Hf239–O273": 3.1, "Hf239–O286": 3.66}}, {"eV_higher": 1.12, "net_spin_moment_mu_B": 0, "new_bonds_angstrom": {"O125–Zr274": 2.48, "O137–Zr174": 2.56, "O142–Zr144": 2.46}, "broken_bonds_angstrom": {"O125–Zr208": 3.28, "Zr168–O196": 2.83, "Hf239–O286": 3.32}}, {"eV_higher": 1.17, "net_spin_moment_mu_B": 0, "new_bonds_angstrom": {"O137–Zr174": 2.51, "O142–Zr144": 2.53}, "broken_bonds_angstrom": {"Hf239–O286": 3.25}}]}}], "to_add_to_HSE06's_formation_energies_eV": {"with O from amorphous SiO₂ that is in equilibrium with the element Si": -4.29}, "charges_tried_and_not_held": {"HSE06": {"−1": "an electron lay in the stack's own empty states, wholly or in part"}, "r²SCAN": {"−1": "an electron lay in the stack's own empty states, wholly or in part"}}, "agreement_of_the_functionals": {"formation_energies_of_one_sign": "3 of 3"}, "run_times": ["r²SCAN relaxation in our DFT code, 20 runs (288 to 289 atoms): 153 to 2,978 s each on 16 vCPUs (AMD EPYC, Intel Xeon).", "search of the defect's forms with the learned potential PET-MAD, 2 runs (288 atoms): 324 to 386 s each on 16 vCPUs (AMD EPYC).", "r²SCAN single point with a search for lower states in our DFT code, 4 runs (288 to 289 atoms): 189 to 852 s each on 32 vCPUs (AMD EPYC, AMD EPYC 9755, Intel Xeon).", "r²SCAN rough single points on the proposed forms in our DFT code (288 atoms): 191 s on 16 vCPUs (Intel Xeon).", "relaxations with a learned potential, and not DFT, 6 runs (288 atoms): 8 to 15 s each on one shared H100.", "HSE06 relaxation in our DFT code, 5 runs (288 to 289 atoms): 464 to 1,393 s each on 32 vCPUs (AMD EPYC).", "HSE06 single point with a search for lower states in our DFT code (289 atoms): 1,316 s on 32 vCPUs (AMD EPYC).", "HSE06 relaxation in our DFT code, 5 runs (288 to 577 atoms): 84 to 236 s each on one H100.", "HSE06 single point with a search for lower states in our DFT code, 6 runs (288 atoms): 71 to 302 s each on one H100.", "HISS single point with a search for lower states in our DFT code, 3 runs (288 atoms): 90 to 100 s each on one H100.", "HISS single point with a search for lower states in our DFT code (289 atoms): 1,552 s on 32 vCPUs (AMD EPYC).", "TASK single point with a search for lower states in our DFT code, 3 runs (288 atoms): 20 to 37 s each on one H100.", "TASK single point with a search for lower states in our DFT code (289 atoms): 173 s on 32 vCPUs (AMD EPYC).", "r²SCAN relaxation in our DFT code (289 atoms): 19 s on one H100.", "HSE06 relaxation in our DFT code (578 atoms): 70 s on one H200."]}